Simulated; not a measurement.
{"step": "Ru(C2H5)Cp(CO)2* + O* → Ru(cyclo[CCHCHCHCH])(C2H5)(CO)2* + OH*", "abbreviations": {"Cp": "cyclopentadienyl, C5H5"}, "face": "Ru(10-11)", "about": "Part of a network of reactions for the thermal atomic layer deposition of Ru on itself. The slab was cut from the crystal at rev-vdW-DF2's lattice (a = 2.711, c = 4.276 Å), and is 6.5 Å thick, with its lowest 50% of atoms held. In rev-vdW-DF2 its surface energy is 10% above that of the lowest face that was tried, (0001). In rev-vdW-DF2's tests of this slab with Cl, CO and an adatom, a finer k-mesh than the energies' moved an energy of adsorption by up to 0.02 eV (1.0%), a wider cell (where the site was the same) by 0.008 eV (0.4%), and more held layers by 0.09 eV (4.8%), where the percentages are of those energies' mean size.", "method": "Plane-wave PAW DFT in our DFT code. rev-vdW-DF2 made the structures and vibrations, from starts that learned potentials proposed, and r²SCAN+rVV10, optB88-vdW and RPBE are single points on those structures. optB88-vdW is close kin to rev-vdW-DF2, so their agreement shows little, and RPBE has no dispersion, so it binds large fragments too weakly. A star marks what is adsorbed. Each fragment is alone in its cell on a clean face, where a film that grows is crowded and rough. Energies are electronic, with no zero-point energy unless they say so. The slab is Ru96, with its lowest 48 atoms held, in a cell of 1.59 nm² by 25 Å, with a dipole correction. Its k-mesh is 2×2 shifted for structures and 2×2 shifted for energies, which are extrapolated from a Gaussian smearing of 0.2 eV. Each energy had a search for lower electronic states. rev-vdW-DF2's also tested for a magnet, and the other methods have spin only where it found one. Wavenumbers are with the slab held still, so by the reduced mass the stretch of a bond to one of its atoms is too low, by up to about half where that atom is much the lighter. Reactants and products are each at their lowest found, and apart, from runs that aren't among those timed here. For a metal complex that any cycle doses, a whole silane, H2, O2, O3 and N2O, that is only among the forms in which it lands from the gas. Atoms count as bonded within 1.22 times the sum of their covalent radii plus 0.1 Å, and hollows of different stacking aren't told apart.", "search": "The learned potential PET-MAD began 18 scans and 40 guesses with the bonds half made, and refined the lowest, which it also tried at 24 other places. Another learned potential climbed from 32 copies of the lowest tops. DFT tried 2 of the lowest paths, and a lower one may exist. Moves between sites and conformers are taken to be faster than the step. One calculator jumped between all these structures, which is the likely cause of any warning on its trajectory's energy.", "known_errors": ["Against 15 barriers of small molecules on Ru, Rh, Ir and NiAl, derived from measurements (three are those of functionals that match molecular beams, one of them RPBE), the mean absolute error was 0.41 eV (46% of the mean size) in rev-vdW-DF2, 0.50 (55%) in r²SCAN+rVV10, 0.35 (39%) in optB88-vdW and 0.16 (18%) in RPBE. On average rev-vdW-DF2 put the 7 from the gas 0.56 eV (77%) too low, the 5 splittings on the surface 0.29 eV (31%) too low and the 3 recombinations 0.28 eV (22%) too high. In rev-vdW-DF2, 29 differences between them of over 0.2 eV (0.87 on average) were 58% off, and 86% had the right sign. So rev-vdW-DF2 missed our pass mark (0.2 eV and 25%, with differences under 50% off and 85% right in sign). RPBE met it. Trends between faces are barely tested. No measured case had a halogen, a precursor or a large ligand, or was on Mo or a silicide.", "In all 26 whole reactions that were checked against tabulated enthalpies (of metal halides, carbonyls and RuO₄), all four methods put the way from the gaseous precursor to the film too far uphill, by a mean 1.6 to 1.9 eV a molecule (47% to 57% of the mean size). Their spread doesn't show this error, and how it's shared among the steps is unknown.", "A random 162 steps were searched again on PET-MAD alone, about three times as hard and from another seed. In rev-vdW-DF2 its top was over 0.1 eV lower (about 14% of a typical barrier) in 24, and that much higher in 11. Only 10 of the lower ones were converged saddles that lead to the products, and those were at most 0.5 eV lower.", "As a test of the program alone, VASP made r²SCAN+rVV10 single points on the same structures for 1099 steps of smaller fragments without spin. Its barriers differed from our DFT code's by a mean 0.004 eV (0.6% of their mean size), and by at most 0.03."], "outcome": "The top is a saddle that was converged on DFT's forces, with a negative curvature along its mode. DFT relaxations from its two sides gave the structures before and after it. Those could stop at 0.05 eV/Å, so either may be a shelf and no true minimum.", "top_above_the_reactants_eV": {"rev-vdW-DF2": 0.94, "r²SCAN+rVV10": 0.99, "optB88-vdW": 0.95, "RPBE": 1.1, "range": "0.16 eV, 16% of their mean size (0.05 eV without RPBE)"}, "reaction_energy_eV": {"rev-vdW-DF2": -0.95, "r²SCAN+rVV10": -1.09, "optB88-vdW": -0.95, "RPBE": -0.81, "range": "0.28 eV, 29% of their mean size (0.14 eV without RPBE)", "signs": "agree"}, "rates": {"about": "By transition-state theory, at kT/h over the highest in free energy of the top and the two sides, with no tunnelling, diffusion or count of equivalent paths. Where two fragments meet, a constant is per site, and is to be multiplied by both coverages. The adsorbate's atoms vibrate harmonically on a rigid slab, with imaginary modes and those under 50 cm⁻¹ raised to that, which understates the entropy of what is loosely bound.", "°C": [200, 300, 400], "forward": {"rev-vdW-DF2_zero_point_change_to_the_top_eV": -0.16, "rev-vdW-DF2_prefactor_over_the_top_at_300_°C_per_s": "1.4e+13", "log10_rate_constant_per_s": {"rev-vdW-DF2": [4.7, 6.3, 7.4], "r²SCAN+rVV10": [4.2, 5.8, 7.0], "optB88-vdW": [4.7, 6.2, 7.3], "RPBE": [3.1, 4.9, 6.2], "range": [1.6, 1.4, 1.2], "range_without_RPBE": [0.5, 0.5, 0.4]}}, "backward": {"rev-vdW-DF2_zero_point_change_to_the_top_eV": -0.12, "rev-vdW-DF2_prefactor_over_the_top_at_300_°C_per_s": "4.6e+12", "log10_rate_constant_per_s": {"rev-vdW-DF2": [-6.2, -2.9, -0.5], "r²SCAN+rVV10": [-8.2, -4.6, -2.0], "optB88-vdW": [-6.2, -2.9, -0.6], "RPBE": [-6.4, -3.1, -0.7], "range": [2.0, 1.7, 1.5], "range_without_RPBE": [2.0, 1.7, 1.5]}}}, "in_rev-vdW-DF2": {"apart": {"Ru(C2H5)Cp(CO)2*": "Ru to 4 Ru; C to 1 Ru; C to 2 Ru (×2); H to 1 Ru; O to 2 Ru; C to 3 Ru; O to 1 Ru", "O*": "O to 3 Ru", "Ru(cyclo[CCHCHCHCH])(C2H5)(CO)2*": "Ru to 4 Ru; C to 1 Ru (×6); C to 3 Ru", "OH*": "O to 3 Ru"}, "along_the_path": {"before": {"eV_against_the_top_on_the_structures_mesh": -0.98, "parting_C9–H10_Å": 1.15, "forming_H10–O23_Å": 3.38, "bonded": "Ru to 4 Ru; C to 1 Ru (×3); H to 1 Ru; C to 2 Ru (×2); O to 1 Ru; O to 2 Ru; O to 3 Ru"}, "top": {"eV_against_the_top_on_the_structures_mesh": 0.0, "parting_C9–H10_Å": 1.42, "forming_H10–O23_Å": 1.32, "bonded": "Ru to 4 Ru; C to 2 Ru (×3); C to 1 Ru (×2); O to 1 Ru; O to 2 Ru (×2)"}, "after": {"eV_against_the_top_on_the_structures_mesh": -0.71, "parting_C9–H10_Å": 2.56, "forming_H10–O23_Å": 0.98, "bonded": "Ru to 4 Ru; C to 3 Ru; C to 1 Ru (×2); C to 2 Ru (×2); O to 1 Ru; O to 2 Ru (×2)"}}, "at_the_top": {"bonds_to_the_slab_Å": {"Ru1–Ru(s)": [2.66, 2.7, 2.78, 2.85], "C9–Ru(s)": [2.1, 2.43], "C11–Ru(s)": [2.28], "C17–Ru(s)": [2.36], "C19–Ru(s)": [2.07, 2.25], "O20–Ru(s)": [2.17], "C21–Ru(s)": [2.01, 2.09], "O22–Ru(s)": [2.23, 2.3], "O23–Ru(s)": [2.0, 2.01]}, "own_bonds_Å": {"Ru1–C2": 2.18, "C2–C5": 1.52, "C9–C11": 1.46, "Ru1–C13": 2.26, "C11–C13": 1.46, "Ru1–C15": 2.21, "C13–C15": 1.43, "C9–C17": 1.47, "C15–C17": 1.46, "Ru1–C19": 1.98, "C19–O20": 1.25, "Ru1–C21": 2.06, "C21–O22": 1.3}, "bader_charge_e": -2.05, "bader_charges_e": {"Ru1": 0.59, "C2": -0.12, "C5": 0.03, "C9": -0.35, "C11": -0.12, "C13": -0.11, "C15": -0.1, "C17": -0.13, "C19": 0.42, "O20": -1.07, "C21": 0.29, "O22": -1.05, "O23": -0.91}, "work_function_eV": {"clean": 5.2, "with_it": 4.87}, "d_band_centre_of_the_bonded_atoms_when_clean_eV": -1.38, "largest_move_of_a_slab_atom_Å": 0.16, "wavenumbers_cm-1": "1563i 53 68 101 117 125 148 151 167 184 216 226 245 256 273 281 286 308 324 342 355 374 385 416 425 449 498 506 524 554 576 715 717 736 769 787 818 867 915 939 945 977 997 1009 1037 1050 1075 1156 1174 1190 1214 1247 1265 1308 1350 1356 1405 1430 1432 1437 2906 2949 2964 2993 3015 3027 3064 3105 3119", "structure_Å": "Ru1 0.00 0.00 1.89; C2 1.04 -0.32 3.78; H3 0.52 0.28 4.54; H4 0.90 -1.38 4.03; C5 2.52 0.04 3.75; H6 3.00 -0.23 4.71; H7 2.68 1.12 3.59; H8 3.07 -0.50 2.97; C9 -2.95 1.62 1.63; H10 -4.27 2.14 1.52; C11 -2.96 0.31 2.27; H12 -3.85 -0.30 2.40; C13 -1.83 0.24 3.19; H14 -1.78 -0.48 4.01; C15 -1.11 1.47 3.12; H16 -0.46 1.88 3.90; C17 -1.74 2.31 2.11; H18 -1.72 3.40 2.20; C19 0.93 -1.71 1.55; O20 1.74 -2.52 2.06; C21 1.18 1.55 1.24; O22 1.95 2.55 1.59; O23 -5.48 2.63 1.39; Ru(s) -0.19 -1.84 -0.19; Ru(s) 1.58 0.25 -0.24; Ru(s) -0.53 1.97 0.11; Ru(s) -2.25 -0.19 0.16; Ru(s) -3.10 2.29 -0.36; Ru(s) 2.48 -2.29 0.02; Ru(s) 3.32 2.31 -0.24; Ru(s) 1.25 4.05 0.09; Ru(s) -5.05 4.06 0.07; Ru(s) -6.82 1.88 0.10"}}, "notes": ["Whatever has over nine atoms other than H is in a wider cell than the rest. Each energy is taken against its own cell's clean slab."], "doubts": ["Some of these results are doubtful; see the notes after them."], "notes_on_the_results": {"doubts": ["Ru(cyclo[CCHCHCHCH])(C2H5)(CO)2* has a ligand that touches its Ru only by another atom than the usual C, which is 2.76 Å away.", "Ru(cyclo[CCHCHCHCH])(C2H5)(CO)2* has a ring that lies on the slab, and holds its Ru by only one carbon, so it's well on the way to splitting."]}, "run_times": ["a search for a fragment's poses with the learned potential PET-MAD (118 atoms): 1,679 s on 16 vCPUs (Intel Xeon).", "a search for a step's saddles with the learned potential PET-MAD (119 atoms): 1,002 s on 16 vCPUs (Intel Xeon).", "rev-vdW-DF2 search for a saddle and its ends in our DFT code, with the learned potential PET-MAD choosing the steps (119 atoms): 5,373 s on 16 vCPUs (Intel Xeon).", "rev-vdW-DF2 relaxation of a slab in our DFT code (96 atoms): 107 s on 16 vCPUs (Intel Xeon).", "rev-vdW-DF2 single point on a slab in our DFT code, with a search for lower electronic states, 3 runs (96 to 119 atoms): 45 to 541 s each on 16 vCPUs (AMD EPYC, Intel Xeon).", "r²SCAN+rVV10 single point on a slab in our DFT code, with a search for lower electronic states, 2 runs (96 to 119 atoms): 422 to 444 s each on 16 vCPUs (AMD EPYC, Intel Xeon).", "optB88-vdW single point on a slab in our DFT code, with a search for lower electronic states, 2 runs (96 to 119 atoms): 58 to 226 s each on 16 vCPUs (AMD EPYC, Intel Xeon).", "RPBE single point on a slab in our DFT code, with a search for lower electronic states, 2 runs (96 to 119 atoms): 39 to 66 s each on 16 vCPUs (AMD EPYC).", "searches for saddles and their ends with a learned potential, and not DFT (119 atoms): 22 s on one shared H100.", "rev-vdW-DF2 force constants of an adsorbate by finite differences in our DFT code, 4 runs (119 atoms): 1,081 to 2,643 s each on 16 vCPUs (AMD EPYC)."]}